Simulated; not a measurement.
{"formula": "BaZnV2O7", "space_group": "P2_1/c", "property": "orbital make-up of the electronic states", "method": {"name": "r²SCAN, with Löwdin's projections of the states", "program": "our DFT code", "known_error": "In our tests on 61 crystals, our DFT code and VASP agreed within 0.05 eV on a centre and 1 point on a share nine times in ten, but another choice of orbitals often changes a share by 10 to 60% of itself, and typically moves a centre by 0.1 eV, or by 0.3 for an early metal's d and 0.7 for a metal's p."}, "notes": ["Our DFT code projects the states on free atoms' orbitals, made orthogonal by Löwdin's method, and our own script averages over energy, so counts and shares are approximate.", "A shell's centre is the mean energy of the middle 80% of its filled states, over all its element's atoms, and its marks are the means around their 10% and 90% points. Its count includes its share of the bonds, so a formally empty shell has one too.", "What a shell has below the lowest energy that is counted, as in the 2s bands of N, O and F, is left out, so its count can be short.", "In our tests against measurement (in arXiv:1505.05245 and arXiv:2007.11150), r²SCAN put the d states of Zn and Cd 1.6 to 3.2 eV too high.", "Energies are from the valence-band top, and states are counted down to −12 eV, or −17 for Ba 5p and Zn 3d. A shell may have gaps between its marks, so its centre is a mean and needn't be a level. Weight in a distant band can pull a mark far out, and the centre too.", "The shares of the highest filled and the lowest empty state are means over any states that are degenerate with them. Those within 0.3 eV can differ, since a flatter band nearby can outweigh that state.", "The rest of the states lies in shells that aren't named, such as most elements' outer s, or in no orbital, as between the atoms. Most metals' empty p shells aren't projected on, so their neighbours' counts and shares take in part of that weight.", "The empty d shell of Ba is projected on for the shares, and not for the counts.", "The d shell of Ba is wide enough to take in part of the neighbours' states, so its weight in the filled states can be too high.", "These states are calculated without spin–orbit coupling, which would split Ba 5p.", "The remaining notes are on the crystal's structure and ground state.", "A crystal with this formula and space group has been made, but this one began from another, predicted structure, and needn't have the same arrangement of atoms.", "In our tests on thirteen oxides of pentavalent V, the gap in r²SCAN was from 13% narrower than the measured one to 30% wider, and more often wider."], "caution": "The crystal's structure or ground state is in some doubt; see the notes after the results.", "structure": {"cell": {"a": 5.561, "b": 15.182, "c": 8.763, "beta": 122.33}, "sites": [["Ba", "4e", 0.0689, 0.2161, 0.353], ["Zn", "4e", 0.0729, 0.5494, 0.867], ["V", "4e", 0.4161, 0.0632, 0.2135], ["V", "4e", 0.4165, 0.6323, 0.6668], ["O", "4e", 0.2185, 0.142, 0.71], ["O", "4e", 0.2397, 0.0531, 0.3217], ["O", "4e", 0.2221, 0.5534, 0.131], ["O", "4e", 0.2695, 0.7155, 0.5233], ["O", "4e", 0.3496, 0.1617, 0.1204], ["O", "4e", 0.3121, 0.5267, 0.5582], ["O", "4e", 0.2975, 0.6369, 0.8079]], "relaxed_in": "r²SCAN", "starting_structure": "a calculated one from the Alexandria database"}, "values": {"filled_shells": {"Ba 5p": {"electrons_per_atom": 5.9, "centre_eV": -9.9, "lower_mark_eV": -10.0, "upper_mark_eV": -9.2}, "Zn 3d": {"electrons_per_atom": 9.9, "centre_eV": -4.09, "lower_mark_eV": -4.9, "upper_mark_eV": -1.7}, "V 3d": {"electrons_per_atom": 3.0, "centre_eV": -2.95, "lower_mark_eV": -4.3, "upper_mark_eV": -1.6}, "O 2p": {"electrons_per_atom": 4.9, "centre_eV": -2.0, "lower_mark_eV": -4.1, "upper_mark_eV": -0.4}}, "shares_within_0.3_eV_of_the_valence_band_top_percent": {"O 2p": 90, "Zn 3d": 7, "V 3d": 1, "Ba 5d": 1, "the rest": 2}, "shares_within_0.3_eV_of_the_conduction_band_bottom_percent": {"V 3d": 71, "O 2p": 21, "Ba 5d": 1, "the rest": 7}, "shares_of_the_highest_filled_state_percent": {"O 2p": 94, "Zn 3d": 3, "Ba 5d": 1, "the rest": 1}, "shares_of_the_lowest_empty_state_percent": {"V 3d": 70, "O 2p": 17, "Ba 5d": 1, "the rest": 11}}, "ground_state": {"method": "r²SCAN", "program": "our DFT code", "energy_above_hull_meV_per_atom": 0, "magnetic_order": "none"}, "notes_on_the_results": {"notes": ["The highest energy at which Ba 5p holds most of the states is −9.76 eV, and the next band begins 4.70 eV above that.", "The remaining notes are on the crystal's structure and ground state.", "The crystal's relaxation moved far from the starting structure.", "Learned potentials relaxed some other structures of this formula and put them higher, and DFT didn't calculate them, so one may still be lower."]}, "run_times": {"this_property": ["Our DFT code, r²SCAN single point with density of states, 2 runs (44 atoms, 60 k-points, 320-point k-mesh for the density of states): 2.4 to 3.5 min each on 16 vCPUs.", "Of these, the runs added for the analysis of the shells (methods run: r²SCAN) used 55 vCPU-minutes.", "Of these, the runs added for the analysis of the band edges (methods run: r²SCAN) used 38 vCPU-minutes.", "A calculation may also rest on runs that weren't added for it."]}}